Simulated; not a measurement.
{"formula": "NdCoSb2", "space_group": "P4/nmm", "property": "magnetic moments under pressure", "method": {"name": "r²SCAN, from cells of slightly less and more volume with the shape and atoms relaxed, at 0 K", "program": "our DFT code", "known_error": "In our tests of r²SCAN on three strongly magnetic metals, the net moment's fall with pressure was within 12% of the measured one in two of them, but three times too small in YFe₂, and in 29 crystals whose d ln m/d ln V was 1 or more, another meta-GGA found no magnetic order in half, and typically differed by a factor of two in the rest; none of those tests used our PAW files with 4f in the core."}, "notes": ["The values leave out spin–orbit coupling.", "The remaining notes are on the crystal's structure and ground state.", "Nd is calculated as trivalent, with its 4f electrons held in the core, so their moment and levels are left out. Its PAW file is pslibrary's, regenerated with an added f projector that was set by agreement with VASP.", "r²SCAN puts the magnetic metals Cr, Fe and Co too low in energy beside many of their compounds, so one that has been made can seem unstable, most of all where that element is among its competing phases.", "The ground state's values with spin–orbit coupling are our DFT code's without it, plus the changes that VASP finds in r²SCAN, since our DFT code can't add it with our PAW files that hold 4f electrons in the core.", "r²SCAN can give a metal moments that are too large, or that the real one lacks, and can choose the wrong order."], "caution": "The crystal's structure or ground state is in some doubt; see the notes after the results.", "values": {"log_moment_slope_with_log_volume": 1.14, "hydrostatic_bulk_modulus_GPa": 73.0}, "structure": {"origin_choice": 2, "cell": {"a": 4.385, "c": 9.85}, "sites": [["Nd", "2c", 0.25, 0.25, 0.2397], ["Co", "2a", 0.75, 0.25, 0], ["Sb", "2b", 0.75, 0.25, 0.5], ["Sb", "2c", 0.25, 0.25, 0.8676]], "relaxed_in": "r²SCAN", "starting_structure": "a calculated one from the Materials Project"}, "ground_state": {"method": "r²SCAN", "program": "our DFT code", "energy_above_hull_meV_per_atom": 87, "magnetic_order_without_4f_moments": "antiferromagnetic"}, "notes_on_the_results": {"notes": ["With 2% less and more volume (steps of 0.02 in ln V), and the shape and atoms relaxed, in the same magnetic order, the pressure changes by +1.52 and −1.40 GPa, which is a bulk modulus of 73.0 GPa. Each 1% of volume changes a by 0.29% and c by 0.42%.", "The integral of the spin density's size, which is 0.43 μB per atom, changes by −2.30% when squeezed and by +2.25% when stretched, so d ln m/d ln V is 1.14.", "The remaining notes are on the crystal's structure and ground state.", "In its magnetic order, a distortion strains the crystal by up to 0.2% and shifts atoms by up to 0.04 Å, which is averaged out in the structure that is given."]}, "run_times": {"this_property": ["Our DFT code, r²SCAN relaxation in a fixed cell, 6 runs (32 atoms, 120 k-points, spin-polarised): from 3.3 min (3 steps) to 5.9 min (5 steps) on 16 vCPUs (AMD EPYC), summing to 26 min."]}}